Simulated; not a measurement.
{"formula": "Sr2CoRuO6", "space_group": "C2/m", "property": "infrared spectrum", "method": {"name": "r²SCAN+U (U = 2.3 eV on Co), from the harmonic vibrations at Γ and the Born charges, with those charges from Berry phases, and with the electronic permittivity in HSE06", "program": "dft", "known_error": "In our tests of r²SCAN on 200 measured infrared and Raman lines of 41 crystals, half of the frequencies were within 1.6% and nine in ten within 7%, soft ones worst, but no intensity was compared with a measurement; none of those tests was on a magnet."}, "notes": ["In our tests HSE06's electronic permittivity was 5% below the measured one in MnO, and 7 to 25% below PBEsol+U's in four oxides.", "By symmetry, the optical modes are 6Ag + 6Bg, seen in Raman spectra alone; and 5Au + 10Bu, seen in infrared spectra alone.", "Only a few kinds of bond are examined in naming a mode's motion, so it may also stretch others.", "The magnetic order has less symmetry than the atoms, and the modes are averaged over its domains, so any splitting that it causes is left out.", "The lines are at their harmonic, transverse frequencies. Stability away from Γ wasn't calculated. Intensities are areas, averaged over directions and for a mole of the formula as it's written. A relative one has the largest as 100, and is null where symmetry forbids the line. Brackets give the direction of the field that is absorbed. Only the main shares of the kinetic energy are given.", "The remaining notes are on the crystal's structure and ground state.", "r²SCAN+U can choose the wrong magnetic order, or give one to a crystal that really has none.", "With a U, an order of the d orbitals can distort a crystal far more than it really does."], "caution": "The crystal's structure or ground state is in some doubt; see the notes after the results.", "structure": {"cell": {"a": 7.903, "b": 8.01, "c": 5.456, "beta": 136.12}, "sites": [["Sr", "4h", 0, 0.2493, 0.5], ["Co", "2a", 0, 0, 0], ["Ru", "2b", 0, 0.5, 0], ["O", "4g", 0, 0.2575, 0], ["O", "4i", 0.2135, 0, 0.4904], ["O", "4i", 0.2884, 0, 0.0636]], "relaxed_in": "r²SCAN+U (U = 2.3 eV on Co)", "starting_structure": "a calculated one from the Alexandria database"}, "values": {"infrared_active_lines": 15, "strongest_line_cm-1": 587, "its_intensity_km_per_mol": 3766, "total_intensity_km_per_mol": 17184, "highest_polar_longitudinal_frequency_cm-1": 814, "lines": [{"frequency_cm-1": 55, "symmetry": "Bg", "relative_intensity": null, "raman_active": true, "kinetic_energy": "O 98%"}, {"frequency_cm-1": 71, "symmetry": "Bg", "relative_intensity": null, "raman_active": true, "kinetic_energy": "O 98%"}, {"frequency_cm-1": 138, "symmetry": "Bg", "relative_intensity": null, "raman_active": true, "kinetic_energy": "Sr 98%"}, {"frequency_cm-1": 139, "symmetry": "Bu (⊥ b)", "relative_intensity": 6, "raman_active": false, "kinetic_energy": "Sr 59%, Ru 17%, O 15%"}, {"frequency_cm-1": 143, "symmetry": "Ag", "relative_intensity": null, "raman_active": true, "kinetic_energy": "Sr 96%"}, {"frequency_cm-1": 147, "symmetry": "Bu (⊥ b)", "relative_intensity": 10, "raman_active": false, "kinetic_energy": "Sr 59%, O 20%, Ru 16%"}, {"frequency_cm-1": 147, "symmetry": "Bg", "relative_intensity": null, "raman_active": true, "kinetic_energy": "Sr 98%"}, {"frequency_cm-1": 151, "symmetry": "Ag", "relative_intensity": null, "raman_active": true, "kinetic_energy": "O 96%"}, {"frequency_cm-1": 162, "symmetry": "Au (∥ b)", "relative_intensity": 7, "raman_active": false, "kinetic_energy": "Sr 59%, Ru 17%, O 16%"}, {"frequency_cm-1": 199, "symmetry": "Au (∥ b)", "relative_intensity": 45, "raman_active": false, "kinetic_energy": "Co 61%, O 39%", "motion": "stretches Co–O"}, {"frequency_cm-1": 200, "symmetry": "Bu (⊥ b)", "relative_intensity": 43, "raman_active": false, "kinetic_energy": "Co 55%, O 43%"}, {"frequency_cm-1": 274, "symmetry": "Bu (⊥ b)", "relative_intensity": 5, "raman_active": false, "kinetic_energy": "O 75%, Co 22%"}, {"frequency_cm-1": 284, "symmetry": "Au (∥ b)", "relative_intensity": 0, "raman_active": false, "kinetic_energy": "O 79%"}, {"frequency_cm-1": 288, "symmetry": "Bu (⊥ b)", "relative_intensity": 70, "raman_active": false, "kinetic_energy": "O 52%, Co 48%"}, {"frequency_cm-1": 296, "symmetry": "Bu (⊥ b)", "relative_intensity": 6, "raman_active": false, "kinetic_energy": "O 95%"}, {"frequency_cm-1": 348, "symmetry": "Bu (⊥ b)", "relative_intensity": 14, "raman_active": false, "kinetic_energy": "Ru 50%, O 40%"}, {"frequency_cm-1": 352, "symmetry": "Au (∥ b)", "relative_intensity": 21, "raman_active": false, "kinetic_energy": "O 53%, Ru 43%"}, {"frequency_cm-1": 359, "symmetry": "Bu (⊥ b)", "relative_intensity": 11, "raman_active": false, "kinetic_energy": "Ru 54%, O 29%, Co 17%"}, {"frequency_cm-1": 385, "symmetry": "Bg", "relative_intensity": null, "raman_active": true, "kinetic_energy": "O 100%"}, {"frequency_cm-1": 406, "symmetry": "Ag", "relative_intensity": null, "raman_active": true, "kinetic_energy": "O 100%"}, {"frequency_cm-1": 406, "symmetry": "Bg", "relative_intensity": null, "raman_active": true, "kinetic_energy": "O 100%"}, {"frequency_cm-1": 555, "symmetry": "Ag", "relative_intensity": null, "raman_active": true, "kinetic_energy": "O 100%", "motion": "stretches Ru–O and Co–O"}, {"frequency_cm-1": 560, "symmetry": "Ag", "relative_intensity": null, "raman_active": true, "kinetic_energy": "O 100%", "motion": "stretches Ru–O and Co–O"}, {"frequency_cm-1": 565, "symmetry": "Bu (⊥ b)", "relative_intensity": 67, "raman_active": false, "kinetic_energy": "O 92%", "motion": "stretches Ru–O and Co–O"}, {"frequency_cm-1": 567, "symmetry": "Au (∥ b)", "relative_intensity": 50, "raman_active": false, "kinetic_energy": "O 91%", "motion": "stretches Ru–O"}, {"frequency_cm-1": 587, "symmetry": "Bu (⊥ b)", "relative_intensity": 100, "raman_active": false, "kinetic_energy": "O 95%", "motion": "stretches Ru–O and Co–O"}, {"frequency_cm-1": 760, "symmetry": "Ag", "relative_intensity": null, "raman_active": true, "kinetic_energy": "O 100%", "motion": "stretches Ru–O and Co–O"}]}, "ground_state": {"method": "r²SCAN+U", "program": "dft", "energy_above_hull_meV_per_atom": 0, "magnetic_order": "antiferromagnetic", "kind_of_order_is_decided_in_this_method": false}, "notes_on_the_results": {"notes": ["The Born charges, as means over directions and each element's atoms, are 2.53 for Sr, 6.10 for Co, 6.72 for Ru and −2.98 for O. A line's dipole needn't follow from the mean Born charges, since their principal values run from 4.60 to 9.04 for Co and from −6.54 to −1.59 for O.", "The remaining notes are on the crystal's structure and ground state.", "Against the structure on which the magnetic orders were first compared, the lowest one's relaxation strains the crystal by up to 3.3% and shifts atoms by up to 0.18 Å.", "The crystal has moments on Ru, which has no U, and in our tests on such compounds the gap in r²SCAN+U was typically a third of HSE06's.", "The ground state leaves out spin–orbit coupling, which is strong on Ru, and can change or remove the moments, and with them the order and any gap."]}, "run_times": {"this_property": ["r²SCAN+U finite-difference Γ-point phonons with their ground state (20 atoms, 150 k-points, spin-polarised): 19 min on 16 vCPUs (Intel Xeon).", "r²SCAN+U single point with Berry-phase polarisation, 31 runs (20 atoms, 245 k-points, spin-polarised): 34 s to 3.3 min each on 16 vCPUs, summing to 46 min.", "HSE06 single point (20 atoms, 36 k-points, spin-polarised): 25 min on 16 vCPUs (Intel Xeon).", "HSE06 DFPT permittivity and Born charges with their ground state (20 atoms, 36 k-points, further k-points of its own for the field's response, spin-polarised): 58 min on 32 vCPUs (Intel Xeon).", "Together these used 55 vCPU-hours."]}}